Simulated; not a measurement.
{"formula": "KCu2SnF8", "space_group": "P-1", "property": "plasma frequency and Fermi velocity", "method": {"name": "r²SCAN+U (U = 3 eV on Cu)", "program": "The DFT code and BoltzTraP2 26.3.1", "known_error": "In our tests on 28 metals, its plasma frequencies missed the measured ones by 13% in the median and were mostly too high, most of all in the magnets Fe and FeSn, at 1.7 and 2.6 times the measured."}, "notes": ["BoltzTraP2 interpolated the bands from 1702 irreducible k-points. The sums over the Fermi surface are at 300 K, without spin–orbit coupling. The plasma frequency is Drude's, unscreened. All electrons are taken to have one mean free path λ, which isn't calculated. Correlations that make electrons heavier are left out.", "These figures depend on the U, and this method can leave a real Mott insulator metallic.", "These are the figures of the magnetic order that is given, and can change much with that order.", "The remaining notes are on the crystal's structure and ground state.", "r²SCAN+U can choose the wrong magnetic order, or give one to a crystal that really has none."], "caution": "Some of these results are doubtful; see the notes after them.", "structure": {"cell": {"a": 4.815, "b": 5.248, "c": 7.49, "alpha": 75.74, "beta": 79.74, "gamma": 81.11}, "sites": [["K", "1a", 0, 0, 0], ["Cu", "2i", 0.4383, 0.4731, 0.2135], ["Sn", "1b", 0, 0, 0.5], ["F", "2i", 0.1485, 0.7543, 0.7163], ["F", "2i", 0.2167, 0.7883, 0.3242], ["F", "2i", 0.3057, 0.2312, 0.4548], ["F", "2i", 0.426, 0.2771, 1.0125]], "relaxed_in": "r²SCAN+U (U = 3 eV on Cu)", "starting_structure": "a calculated one from the Alexandria database"}, "values": {"plasma_frequency_eV": 0.42, "rms_fermi_velocity_1e5_m_per_s": 0.58, "resistivity_times_mean_free_path_1e-16_ohm_m2": 175, "lowest_plasma_frequency_eV": 0.18, "highest_plasma_frequency_eV": 0.62, "resistivity_times_mean_free_path_along_best_axis_1e-16_ohm_m2": 88.0, "resistivity_times_mean_free_path_along_worst_axis_1e-16_ohm_m2": 688, "spin_polarisation_of_current_percent": -100}, "ground_state": {"method": "r²SCAN+U", "program": "dft", "energy_above_hull_meV_per_atom": 98, "magnetic_order": "ferromagnetic", "kind_of_order_is_decided_in_this_method": false}, "notes_on_the_results": {"notes": ["The plasma frequency is 0.62 eV at 10° from [10−1], 0.34 at 17° from the normal to the ac plane and 0.18 at 24° from a, with a root mean square of 0.42.", "The resistivity times λ is 88.0 × 10⁻¹⁶ Ω m² at 8° from [10−1], 233 at 14° from the normal to the ac plane and 688 at 24° from a, with a harmonic mean of 175.", "The mean plasma frequency is 0.00 eV for the majority spin and 0.42 eV for the minority spin, which add in squares. In these sums the two spins have 0.00 and 0.30 states per eV and atom. With one relaxation time, the current's spin polarisation is 100%, in favour of the minority spin.", "A plasma frequency under 0.2 eV may be mostly the k-mesh's noise.", "The remaining notes are on the crystal's structure and ground state.", "The lowest calculated mixture of competing phases rests on the fitted energy of Cu, with which that metal's compounds are usually off by 0.1 eV for each of its atoms, and seldom by over 0.3. Alloys and other metal-rich compounds of Cu are left out in r²SCAN+U, and one of them might lower the mixture.", "The magnetic order is undecided, since the lowest states are too close to rank with confidence.", "The ground state's Fermi level lies about 0.2 eV above a gap of about 1.9 eV, with 1 electron between them for every 12 atoms, and about 0.2 eV below a gap of about 0.8 eV, with 1 hole between them for every 12 atoms.", "The crystal comes out as a metal with its U, which suits insulators: a U favours moments, and an order of charges or orbitals that would open a gap can be missed."]}, "run_times": {"this_property": ["r²SCAN+U single point with band energies, 7 runs (12 atoms, 576 k-points, spin-polarised): from 48 s (bands at 226 k-points) to 1.7 min (bands at 626 k-points) on 16 vCPUs (Intel Xeon), summing to 7.9 min.", "BoltzTraP2, band interpolation and Boltzmann transport, 3 runs (12 atoms, 2 bands): from 3 s (226 irreducible k-points) to 15 s (1,702 irreducible k-points) on 4 vCPUs (AMD EPYC), summing to 22 s.", "Together these used 2.1 vCPU-hours."]}}